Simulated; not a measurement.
{"formula": "Co2VGa", "space_group": "Fm-3m", "property": "relaxed structure and ground state", "method": {"name": "revPBE+D3", "program": "dft", "in_general": "The crystal is relaxed with density functional theory in a plane-wave PAW code, using revPBE+D3, with spin. That is revPBE, a GGA functional, with the D3(BJ) correction for dispersion forces. DFT starts from a learned potential's guess (PET-MAD or PET-OMat) where that lies near the starting structure, and from the starting structure too where the guess goes far. A few collinear magnetic orders are tried wherever a moment survives, and the relaxation keeps the starting symmetry unless such an order lowers it. All this is at 0 K, for perfectly ordered crystals, without zero-point energy, spin–orbit coupling or a Hubbard U."}, "structure": {"cell": {"a": 5.672}, "sites": [["Co", "8c", 0.25, 0.25, 0.25], ["V", "4a", 0, 0, 0], ["Ga", "4b", 0.5, 0.5, 0.5]], "relaxed_in": "revPBE+D3", "starting_structure": "a measured one from the Crystallography Open Database", "before_relaxation": {"space_group": "Fm-3m", "cell": {"a": 5.782}, "sites": [["Co", "8c", 0.25, 0.25, 0.25], ["V", "4a", 0, 0, 0], ["Ga", "4b", 0.5, 0.5, 0.5]]}}, "values": {"volume_Å3_per_atom": 11.4, "density_g_per_cm3": 8.68, "formation_energy_eV_per_atom": -0.363, "band_gap_eV": 0.0, "magnetic_order": "ferromagnetic", "net_spin_moment_μB_per_formula_unit": 2.0, "largest_atomic_spin_moment_μB": 0.92}, "measured": ["Measured at an unlisted temperature: a = 5.782 Å (Dopovidi Akademii Nauk Ukrains'koi RSR, page 1329, 1962; COD 1524871). The relaxed volume is 5.6% smaller."], "notes_on_the_results": {"notes": ["Relaxed Co₂VGa: space group Fm-3m, 4 atoms in the primitive cell, 11.40 Å³ per atom, 8.68 g/cm³", "Neighbours: Co has 4 Ga at 2.46 Å, 4 V at 2.46 Å and 6 Co at 2.84 Å. V has 8 Co at 2.46 Å and 6 Ga at 2.84 Å. Ga has 8 Co at 2.46 Å and 6 V at 2.84 Å.", "Formation energy: −0.363 eV per atom, from ferromagnetic hcp Co (space group P6_3/mmc), bcc V (space group Im-3m) and α-Ga (space group Cmce).", "Magnetism: ferromagnetic, with a net moment of 2.00 μB per formula unit (μ₀M = 0.511 T). The moments within atomic spheres, whose radii are about 0.4 of each atom's shortest bond and so grow with it, are Co 0.92, V 0.22 μB.", "This is the lowest state found from eight collinear starts. On the structure relaxed from parallel spins, rougher runs with fewer k-points give the states these energies in meV per Co, by the share of Co–Co pairs that are opposed: parallel, 0; 1/6 at 2.84 Å, +48; 2/3 at 2.84 Å, +77; half at 2.84 Å, +77. With each relaxed and with the full k-points, the best other state of short period lies 74 meV per Co higher. An order that turns over less often, as with two layers up and two down, or unevenly, as with one spin in four, lies closer to parallel spins, at +48 meV per Co in the rougher runs, but isn't counted as the best other state. The list leaves out further states, from +79 up.", "Band gap (revPBE+D3): none, so it is a metal. The density of states at the Fermi level, averaged over about 0.1 eV, is 0.41 per eV per atom. Its spin polarisation is 98%, in favour of the majority spin. It is on the verge of being a half-metal, and isn't counted as one: the minority spin has a gap of 0.23 eV, with the Fermi level within 0.05 eV of its upper edge."]}, "run_times": {"this_calculation": ["revPBE+D3 single point, 10 runs: from 3 s (4 atoms, 6×6×6 k-mesh, spin-polarised) to 18 s (8 atoms, 972 k-points, spin-polarised) on 4 vCPUs (Intel Xeon), summing to 85 s.", "revPBE+D3 relaxation, 7 runs: from 5 s (4 atoms, 9×9×9 k-mesh, 5 steps) to 38 s (8 atoms, 392 k-points, spin-polarised, 11 steps) on 4 vCPUs (Intel Xeon), summing to 2.2 min.", "revPBE+D3 single point, 2 runs (4 atoms, 9×9×9 k-mesh, spin-polarised, light settings): 9 to 24 s each on 4 vCPUs (Intel Xeon).", "revPBE+D3 single point with band energies, 2 runs (4 atoms, 17×17×17 k-mesh, spin-polarised): 7 s (bands at 5 k-points) and 10 s (bands at 145 k-points) on 4 vCPUs (Intel Xeon).", "s-dftd3, D3 dispersion energies at several volumes (4 atoms): 1 s on 4 vCPUs (AMD EPYC).", "Together these used 18 vCPU-minutes."]}}